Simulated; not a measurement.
{"formula": "Pb3TeO6", "space_group": "R-3", "property": "orbital make-up of the electronic states", "method": {"name": "r²SCAN, with Löwdin's projections of the states", "program": "our DFT code", "known_error": "In our tests on 61 crystals, our DFT code and VASP agreed within 0.05 eV on a centre and 1 point on a share nine times in ten, but another choice of orbitals often changes a share by 10 to 60% of itself, and typically moves a centre by 0.1 eV, or by 0.3 for an early metal's d and 0.7 for a metal's p."}, "notes": ["Our DFT code projects the states on free atoms' orbitals, made orthogonal by Löwdin's method, and our own script averages over energy, so counts and shares are approximate.", "A shell's centre is the mean energy of the middle 80% of its filled states, over all its element's atoms, and its marks are the means around their 10% and 90% points. Its count includes its share of the bonds, so a formally empty shell has one too.", "What a shell has below the lowest energy that is counted, as in the 2s bands of N, O and F, is left out, so its count can be short.", "Energies are from the valence-band top, and states are counted down to −12 eV, or −17 for Pb 6s and Te 5s. A shell may have gaps between its marks, so its centre is a mean and needn't be a level. Weight in a distant band can pull a mark far out, and the centre too.", "The shares of the highest filled and the lowest empty state are means over any states that are degenerate with them. Those within 0.3 eV can differ, since a flatter band nearby can outweigh that state.", "The rest of the states lies in shells that aren't named, such as most elements' outer s, or in no orbital, as between the atoms.", "These states are calculated without spin–orbit coupling, which would split Pb 6p and Te 5p.", "The remaining notes are on the crystal's structure and ground state.", "The gap in r²SCAN is typically 20 to 30% too narrow, by our tests.", "With spin–orbit coupling a gap in r²SCAN is usually too narrow, so it needn't be nearer the real one than the gap without."], "structure": {"cell": {"a": 10.413, "c": 10.856}, "sites": [["Pb", "18f", 0.0363, 0.2602, 0.2057], ["Te", "3a", 0, 0, 0], ["Te", "3b", 0, 0, 0.5], ["O", "18f", 0.0098, 0.156, 0.896], ["O", "18f", 0.0553, 0.1766, 0.4005]], "relaxed_in": "r²SCAN", "starting_structure": "a calculated one from the Alexandria database"}, "values": {"filled_shells": {"Pb 6s": {"electrons_per_atom": 1.8, "centre_eV": -5.62, "lower_mark_eV": -7.7, "upper_mark_eV": -0.5}, "Pb 6p": {"electrons_per_atom": 0.9, "centre_eV": -3.18, "lower_mark_eV": -6.1, "upper_mark_eV": -1.1}, "Te 5s": {"electrons_per_atom": 0.7, "centre_eV": -9.76, "lower_mark_eV": -10.3, "upper_mark_eV": -7.5}, "Te 5p": {"electrons_per_atom": 1.3, "centre_eV": -5.38, "lower_mark_eV": -6.9, "upper_mark_eV": -4.1}, "O 2p": {"electrons_per_atom": 5.0, "centre_eV": -2.62, "lower_mark_eV": -6.2, "upper_mark_eV": -0.7}}, "shares_within_0.3_eV_of_the_valence_band_top_percent": {"O 2p": 72, "Pb 6s": 21, "Pb 6p": 4, "the rest": 2}, "shares_within_0.3_eV_of_the_conduction_band_bottom_percent": {"Pb 6p": 46, "O 2p": 23, "Te 5s": 14, "Pb 6s": 3, "Te 5p": 1, "the rest": 13}, "shares_of_the_highest_filled_state_percent": {"O 2p": 72, "Pb 6s": 21, "Pb 6p": 5, "the rest": 2}, "shares_of_the_lowest_empty_state_percent": {"Pb 6p": 51, "O 2p": 19, "Te 5s": 12, "Pb 6s": 2, "Te 5p": 2, "the rest": 14}}, "ground_state": {"method": "r²SCAN", "program": "our DFT code", "energy_above_hull_meV_per_atom": 48, "magnetic_order": "none"}, "run_times": {"this_property": ["Our DFT code, r²SCAN single point with density of states (20 atoms, 4×4×4 k-mesh, 8×8×8 k-mesh for the density of states): 40 s on 16 vCPUs (Intel Xeon)."]}}